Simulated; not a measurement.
{"formula": "Li7US6", "space_group": "R3", "property": "altermagnetism and spin splitting", "method": {"name": "r²SCAN", "program": "dft", "known_error": "Its classing of a given order agreed with a second analysis for all 137 antiferromagnets in our tests, so it is as sure as the calculated order and structure."}, "notes": ["The values leave out spin–orbit coupling.", "The remaining notes are on the crystal's structure and ground state.", "A partly filled 5f shell has several states in r²SCAN, and a calculation can end in one that is up to 0.1 eV per atom above the lowest, with another gap and another ranking of the magnetic orders.", "The moments on uranium are the spins alone, without the orbital moment, which opposes the spin and is usually as large or larger. The real moments on uranium, and their order, may be quite different, or they may vanish.", "r²SCAN puts the filled 5f levels of uranium too high and the empty ones too low, so the real gap may be much wider than r²SCAN's.", "With spin–orbit coupling a gap in r²SCAN is usually too narrow, so it needn't be nearer the real one than the gap without.", "r²SCAN can choose the wrong magnetic order, or give one to a crystal that really has none."], "values": {"is_altermagnet": false, "largest_spin_moment_within_a_sphere_μB": 1.18}, "structure": {"cell": {"a": 6.94, "c": 18.705}, "sites": [["Li", "3a", 0, 0, 0], ["Li", "9b", 0.0056, 0.7092, 0.5549], ["Li", "9b", 0.0081, 0.3685, 0.4581], ["U", "3a", 0, 0, 0.34], ["S", "9b", 0.0324, 0.6759, 0.0887], ["S", "9b", 0.0387, 0.3427, 0.9247]], "relaxed_in": "r²SCAN", "starting_structure": "a calculated one from the Alexandria database"}, "ground_state": {"method": "r²SCAN", "program": "dft", "energy_above_hull_meV_per_atom": 19, "magnetic_order": "antiferromagnetic"}, "notes_on_the_results": {"notes": ["In the calculated order, spins are parallel out to 6.94 Å, and opposed in all of the U–U pairs at 7.41 Å and in all at 10.15 Å. The real crystal's pattern can be another.", "It isn't an altermagnet, since a translation takes one spin's atoms to the other's, which makes the two spins' bands the same at every k-point. None of the orders that were searched is one."]}}